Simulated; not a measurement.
{"formula": "NpSnCl5", "space_group": "P2_1/m", "property": "relaxed structure and formation energy", "method": {"name": "r²SCAN+rVV10", "program": "dft", "known_error": "On compounds of Pa to Cm in our tests, with or without rVV10, it missed over 50 measured formation enthalpies by 0.07 to 0.08 eV per atom and 147 volumes by 2.2% on average."}, "notes": ["A learned potential took the relaxation's first steps, and DFT finished it. No distortion of lower symmetry was looked for, except any that an order of spins or orbitals brings, so the crystal may be unstable against one.", "The values with spin–orbit coupling rest on a further run, with no atom moved and the spins started along c. All the others leave it out. With Pa to Cm we haven't tested the coupling's effect on the formation energy against measurement, and it can differ much between functionals and between programs.", "The hull is built from a list of measured and predicted phases of these elements, in the same method. Most of those were relaxed by a learned potential and then loosely by DFT, which in a few left the potential's cell as it was.", "In our tests the cohesive energies of Th to Cm missed by up to 1 eV per atom.", "A label such as Cl1 counts that element's sites, in the structure's order.", "The formation energy is relative to α-Np, grey Sn and Cl₂ molecules.", "Our list of phases has no other structure of this formula, so none was compared.", "A partly filled 5f shell has several states in r²SCAN, and a calculation can end in one that is up to 0.1 eV per atom above the lowest, with another gap and another ranking of the magnetic orders.", "The moments on neptunium are the spins alone, without the orbital moment, which opposes the spin and is usually as large or larger. The real moments on neptunium, and their order, may be quite different, or they may vanish.", "Neptunium has no stable isotope, so this crystal is radioactive.", "Its gap is called direct or indirect in the zone of the magnetic cell, which is twice as large as the crystal's primitive cell and folds its bands. r²SCAN puts the filled 5f levels of neptunium too high and the empty ones too low, so the real gap may be much wider than r²SCAN's, as it was by 1.5 to 2 eV in our tests of three dioxides.", "With spin–orbit coupling a gap in r²SCAN+rVV10 is usually too narrow, so it needn't be nearer the real one than the gap without.", "r²SCAN+rVV10 can choose the wrong magnetic order, or give one to a crystal that really has none."], "structure": {"cell": {"a": 7.155, "b": 4.271, "c": 12.705, "beta": 88.49}, "sites": [["Np", "2e", 0.0757, 0.25, 0.155], ["Sn", "2e", 0.5738, 0.25, 0.64], ["Cl", "2e", 0.1383, 0.25, 0.7752], ["Cl", "2e", 0.1465, 0.25, 0.3727], ["Cl", "2e", 0.4473, 0.25, 0.1704], ["Cl", "2e", 0.6557, 0.25, 0.4328], ["Cl", "2e", 0.817, 0.25, 0.9827]], "relaxed_in": "r²SCAN+rVV10", "before_relaxation": {"source": "a calculated one from the Alexandria database", "space_group": "P2_1/m", "cell": {"a": 7.704, "b": 4.255, "c": 13.35, "beta": 92.79}, "sites": [["Np", "2e", 0.0887, 0.25, 0.1475], ["Sn", "2e", 0.5847, 0.25, 0.6356], ["Cl", "2e", 0.1024, 0.25, 0.7891], ["Cl", "2e", 0.1568, 0.25, 0.3601], ["Cl", "2e", 0.4321, 0.25, 0.1778], ["Cl", "2e", 0.6487, 0.25, 0.4377], ["Cl", "2e", 0.8222, 0.25, 0.9835]]}}, "values": {"formation_energy_eV_per_atom": -1.884, "energy_above_hull_meV_per_atom": 86, "cohesive_energy_eV_per_atom": 4.02, "band_gap_eV": 1.8, "gap_is_direct": true, "least_direct_gap_eV": 1.8, "density_g_per_cm3": 4.56, "volume_Å3_per_atom": 27.73, "magnetic_order": "antiferromagnetic", "kind_of_order_is_decided_in_this_method": true, "net_moment_μB_per_formula_unit": 0.0, "formation_energy_with_spin_orbit_eV_per_atom": -1.846, "band_gap_with_spin_orbit_eV": 1.48, "dimensions_of_bonding": 2, "is_polar": false, "nearest_neighbours_Å": {"Np–Cl": 2.67, "Sn–Cl": 2.68}, "neighbours": {"Np": "7 Cl at 2.67 to 2.90 Å", "Sn": "7 Cl at 2.68 to 3.22 Å [1 more Cl at 3.52 Å]", "Cl1": "2 Np at 2.76 Å (101° apart)", "Cl2 and Cl3": "1 Np at 2.67 to 2.82 Å and 2 Sn at 2.93 to 3.22 Å", "Cl4": "3 Sn (1 at 2.68 and 2 at 2.86 Å)", "Cl5": "3 Np (2 at 2.85 and 1 at 2.90 Å)"}, "lowest_mixture_of_other_formulas": [{"formula": "NpCl3", "space_group": "P6_3/m", "share_of_atoms": 0.571, "formation_energy_eV_per_atom": -2.533, "structure_is_from": "the Materials Project"}, {"formula": "SnCl2", "space_group": "Pnma", "share_of_atoms": 0.429, "formation_energy_eV_per_atom": -1.218, "structure_is_from": "the Materials Project"}], "energy_above_that_mixture_meV_per_atom": 86}, "notes_on_the_results": {"notes": ["Through its 7 Cl, Np shares edges with 4 Np and 2 Sn. Through its 7 Cl, Sn shares faces with 2 Sn, and edges with 2 Np and 2 Sn.", "The strongest bonds, judged by their lengths, form layers, and the shortest contact between those is Cl–Cl at 3.51 Å."]}, "run_times": {"relaxation_and_ground_state": ["The learned potential PET-OMat, first guess at the structure, which DFT may not use (14 atoms): 10 s on 4 vCPUs (AMD EPYC).", "r²SCAN+rVV10 single point, 3 runs (14 atoms, 24 k-points, spin-polarised): from 67 s (light settings) to 3.1 min on 4 vCPUs (Intel Xeon), summing to 5.5 min.", "r²SCAN+rVV10 single point, 17 runs (spin-polarised, light settings): from 28 s (14 atoms, 32 k-points) to 3.1 min (28 atoms, 36 k-points) on 16 vCPUs (Intel Xeon), summing to 20 min.", "r²SCAN+rVV10 single point (28 atoms, 48 k-points, spin-polarised): 4.4 min on 32 vCPUs (Intel Xeon).", "r²SCAN+rVV10 relaxation, 4 runs (spin-polarised): from 76 s (14 atoms, 24 k-points, 2 steps) to 7.1 min (14 atoms, 24 k-points, 17 steps) on 16 vCPUs (Intel Xeon), summing to 16 min.", "r²SCAN+rVV10 relaxation (28 atoms, 48 k-points, spin-polarised, 4 steps): 10 min on 32 vCPUs (Intel Xeon).", "r²SCAN+rVV10 single point with band energies, 4 runs (28 atoms, spin-polarised): from 2.0 min (12 k-points, bands at 12 k-points) to 5.0 min (48 k-points, bands at 54 k-points) on 16 vCPUs (Intel Xeon), summing to 16 min.", "r²SCAN+rVV10+SOC single point with band energies, 2 runs (28 atoms, 12 k-points): 18 min (bands at 12 k-points) and 2.3 h (with a search for the band edges over many further k-points) on 16 vCPUs (Intel Xeon).", "Together these used 63 vCPU-hours."]}}